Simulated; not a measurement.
{"conductor": "Ru (hcp)", "boundary": "(10-12)[1-210] symmetric tilt boundary", "disorientation_deg": 85, "guest": "Al", "series": ["The resistance that guests add to the (10-12)[1-210] symmetric tilt boundary of Ru (hcp)", "The resistance that Al adds to conductors' grain boundaries"], "method": "Landauer transmission at zero bias between two semi-infinite perfect crystals, from plane-wave PAW DFT in our DFT code, in r²SCAN, PBEsol and LAK (the meta-GGA of Lebeda, Aschebrock and Kümmel), all on one structure. The junction's potential comes from a slab of 62 atoms, with about 15 Å or more of each crystal, k-points that span 38 Å or more, a Gaussian smearing of 0.1 eV and no search for lower electronic states. Each crystal's potential comes from a bulk run of its own. The plane waves fade out smoothly around 450 eV in r²SCAN, 360 eV in PBEsol and 570 eV in LAK. The conductance per area, G, is averaged over the electrons' energies at 300 K, with the atoms at rest, and is summed over 680 inequivalent k-points in r²SCAN, which the program refined. With G₁ and G₂ the perfect crystals' ballistic conductances, the specific resistance is 1/G − (1/G₁ + 1/G₂)/2, a formula that takes the arriving electrons' directions to be randomised. 1 fΩ m² is 10⁻¹⁵ Ω m². Those sizes and methods are of the cell with 5.84 guests per nm². The clean boundary has the same cutoffs, in its own repeat.", "structure_found_by": "The clean boundary is flat, ordered and at 0 K. 2,447 trials on interatomic potentials, ranked by the learned potential PET-MAD, proposed its forms. r²SCAN relaxed the best in a periodic bicrystal, whose boundaries are about 13 Å apart, and this is the lowest that ended soundly, or the simplest that ties with it. It was then set between two perfect crystals at r²SCAN's lattice, which were held at the offset of that bicrystal's grains, and r²SCAN relaxed the 19 Å between them again, in a slab with about 7 Å or more of each. At 1.46 guests per nm², a learned potential proposed the guest's sites, r²SCAN relaxed 6 of them, and the lowest sound one was taken. Each denser cell starts from that site in a smaller repeat, with no new search, so it needn't be the lowest form at its coverage, and whether it would form wasn't calculated. Every cell was relaxed as a bicrystal with guests at one of its two boundaries, whose grains could part and slide, and then between perfect crystals as the clean one was. The guests are an ordered array, and not a random one. The dilute guest had no moment over 0.1 μB, so no cell has spin.", "tests": "On 15 ordered grain boundaries in 11 conductors, 25 Å of each crystal in the slab changed the resistance by at most 0.5%. Relaxing a region about 10 Å thicker around each of those boundaries changed its resistance by at most 2%. As a second code, SIESTA with TBtrans repeated 200 of our smaller ordered boundaries in PBEsol, on the same structures and by the same formula. Of those, 95 had a guest, and 183 were drawn at random. It gave no result on 2 more. Our DFT code's whole resistance differed from SIESTA's by a median 1.3%, and by at most 20%. In seven null tests, in which the guest was the host's own atom in a shaken supercell, the resistance came within 1.5% of the clean boundary's, and our margin for a real change is twice that. Without the refined run, what the guests add in the main method moved by a median 0.2% of the clean boundary's resistance, and by at most 3%, in 51 cells of 19 cases. A null test at copper's coherent twin was then 3.6% off, so without that run the margin is 7% at a boundary that reflects under a tenth.", "lab_check": "We found no usable measurement of what a known amount of an impurity adds to a boundary's resistance. On elemental metals' clean boundaries this method missed its lab check, as in earlier studies, since real polycrystals resisted up to several times as much.", "the_dilute_site": {"about": "In r²SCAN, PBEsol and RPBE, on r²SCAN's structures, scaled to each method's lattice, at a fixed length and at 0 K. A negative energy favours the boundary over the guest's lowest site in the bulk. In 20 tests, twice the area moved such an energy by about 0.04 eV on average (3 to 6% of the mean size), and by 0.2 eV at most. The lab check above isn't of these energies.", "sort": "in place of Ru", "distance_from_the_boundary's_plane_A": 0.0}, "by_coverage": [{"guests_per_nm2": 1.46, "guests'_spacing_along_their_rows_and_between_those_A": [8.3, 8.2], "doubts": ["Some of these results are doubtful; see the notes after them."], "results": {"r²SCAN": {"specific_resistance_fOhm_m2": 0.561, "conductance_per_fOhm_m2": 0.8816, "perfect_crystal's_ballistic_conductance_per_fOhm_m2": 1.74, "percent_of_channels_reflected": 49.4, "program's_estimate_of_the_k_sum's_error_in_the_conductance_percent": 0.9}, "PBEsol": {"specific_resistance_fOhm_m2": 0.561, "conductance_per_fOhm_m2": 0.8789, "perfect_crystal's_ballistic_conductance_per_fOhm_m2": 1.73, "percent_of_channels_reflected": 49.3, "program's_estimate_of_the_k_sum's_error_in_the_conductance_percent": 0.9}, "LAK": {"specific_resistance_fOhm_m2": 0.566, "conductance_per_fOhm_m2": 0.8787, "perfect_crystal's_ballistic_conductance_per_fOhm_m2": 1.75, "percent_of_channels_reflected": 49.8, "program's_estimate_of_the_k_sum's_error_in_the_conductance_percent": 1.0}}, "clean_boundary's_specific_resistance_fOhm_m2": {"r²SCAN": 0.544, "PBEsol": 0.544, "LAK": 0.55}, "added_resistance_fOhm_m2": {"r²SCAN": 0.016, "PBEsol": 0.017, "LAK": 0.016}, "added_as_percent_of_the_clean": {"r²SCAN": 3, "PBEsol": 3, "LAK": 3}, "agreement": "The change is within our margin of 3% in some of the methods.", "in_r²SCAN": {"guest's_neighbours_within_1.25_times_its_shortest_bonds_A": {"Ru": [2.54, 2.54, 2.54, 2.54, 2.6, 2.6, 2.6, 2.6, 2.67, 2.76, 2.76]}, "widening_over_the_clean_boundary_A": -0.02, "grains'_slide_from_the_start_A": 0.0, "largest_change_in_a_distance_under_3.5_A_from_the_start_A": 0.01, "guest's_Bader_charge_e": 2.12}, "notes_on_the_results": {"doubts": ["In r²SCAN and PBEsol and LAK this cell or the clean one lacks the second, refined self-consistent run, so their difference is less sure.", "In the transmission's longer slab r²SCAN leaves a force of 0.13 eV/Å on a relaxed atom."]}}, {"guests_per_nm2": 2.92, "guests'_spacing_along_their_rows_and_between_those_A": [5.4, 6.3], "doubts": ["Some of these results are doubtful; see the notes after them."], "results": {"r²SCAN": {"specific_resistance_fOhm_m2": 0.583, "conductance_per_fOhm_m2": 0.8631, "perfect_crystal's_ballistic_conductance_per_fOhm_m2": 1.74, "percent_of_channels_reflected": 50.4, "program's_estimate_of_the_k_sum's_error_in_the_conductance_percent": 0.9}, "PBEsol": {"specific_resistance_fOhm_m2": 0.582, "conductance_per_fOhm_m2": 0.8616, "perfect_crystal's_ballistic_conductance_per_fOhm_m2": 1.73, "percent_of_channels_reflected": 50.2, "program's_estimate_of_the_k_sum's_error_in_the_conductance_percent": 0.9}, "LAK": {"specific_resistance_fOhm_m2": 0.589, "conductance_per_fOhm_m2": 0.8607, "perfect_crystal's_ballistic_conductance_per_fOhm_m2": 1.74, "percent_of_channels_reflected": 50.7, "program's_estimate_of_the_k_sum's_error_in_the_conductance_percent": 0.9}}, "clean_boundary's_specific_resistance_fOhm_m2": {"r²SCAN": 0.544, "PBEsol": 0.544, "LAK": 0.55}, "added_resistance_fOhm_m2": {"r²SCAN": 0.039, "PBEsol": 0.038, "LAK": 0.038}, "added_as_percent_of_the_clean": {"r²SCAN": 7, "PBEsol": 7, "LAK": 7}, "agreement": "All 3 methods with a value have it raise the resistance, by 7%.", "in_r²SCAN": {"guest's_neighbours_within_1.25_times_its_shortest_bonds_A": {"Ru": [2.53, 2.53, 2.53, 2.53, 2.6, 2.6, 2.6, 2.6, 2.67, 2.7, 2.7]}, "widening_over_the_clean_boundary_A": -0.04, "grains'_slide_from_the_start_A": 0.0, "largest_change_in_a_distance_under_3.5_A_from_the_start_A": 0.07, "guest's_Bader_charge_e": 2.15}, "notes_on_the_results": {"doubts": ["In r²SCAN and PBEsol and LAK this cell or the clean one lacks the second, refined self-consistent run, so their difference is less sure.", "In the transmission's longer slab r²SCAN leaves a force of 0.13 eV/Å on a relaxed atom."]}}, {"guests_per_nm2": 5.84, "guests'_spacing_along_their_rows_and_between_those_A": [2.7, 6.3], "doubts": ["Some of these results are doubtful; see the notes after them."], "results": {"r²SCAN": {"specific_resistance_fOhm_m2": 0.715, "conductance_per_fOhm_m2": 0.7754, "perfect_crystal's_ballistic_conductance_per_fOhm_m2": 1.74, "percent_of_channels_reflected": 55.5, "program's_estimate_of_the_k_sum's_error_in_the_conductance_percent": 0.7}, "PBEsol": {"specific_resistance_fOhm_m2": 0.714, "conductance_per_fOhm_m2": 0.7749, "perfect_crystal's_ballistic_conductance_per_fOhm_m2": 1.73, "percent_of_channels_reflected": 55.3, "program's_estimate_of_the_k_sum's_error_in_the_conductance_percent": 0.7}, "LAK": {"specific_resistance_fOhm_m2": 0.723, "conductance_per_fOhm_m2": 0.7719, "perfect_crystal's_ballistic_conductance_per_fOhm_m2": 1.75, "percent_of_channels_reflected": 55.8, "program's_estimate_of_the_k_sum's_error_in_the_conductance_percent": 0.7}}, "clean_boundary's_specific_resistance_fOhm_m2": {"r²SCAN": 0.544, "PBEsol": 0.544, "LAK": 0.55}, "added_resistance_fOhm_m2": {"r²SCAN": 0.171, "PBEsol": 0.169, "LAK": 0.173}, "added_as_percent_of_the_clean": {"r²SCAN": 31, "PBEsol": 31, "LAK": 31}, "agreement": "All 3 methods with a value have it raise the resistance, by 31%.", "in_r²SCAN": {"guest's_neighbours_within_1.25_times_its_shortest_bonds_A": {"Ru": [2.54, 2.54, 2.54, 2.54, 2.59, 2.59, 2.59, 2.59, 2.66], "Al": [2.7, 2.7]}, "widening_over_the_clean_boundary_A": -0.1, "grains'_slide_from_the_start_A": 0.01, "largest_change_in_a_distance_under_3.5_A_from_the_start_A": 0.08, "guest's_Bader_charge_e": 2.12}, "notes_on_the_results": {"doubts": ["In r²SCAN and PBEsol and LAK this cell or the clean one lacks the second, refined self-consistent run, so their difference is less sure.", "In the transmission's longer slab r²SCAN leaves a force of 0.12 eV/Å on a relaxed atom."]}}], "the_boundary": {"about": "In r²SCAN, for the clean boundary in the periodic bicrystal. A bond joins atoms within 3.24 Å. An atom is disturbed if its neighbours lie, as a root mean square, over a tenth of the shortest bond from their places in either grain.", "lattice_constants_A": [2.704, 2.704, 4.262], "energy_J_m2": 0.97, "excess_volume_A3_per_A2": 0.09, "repeat's_area_A2": 17.1, "the_boundary's_plane_is": "a mirror", "disturbed_atoms_per_nm2": 11.7, "net_bonds_missing_per_nm2": 0.0, "shortest_distances_A": {"bicrystal": {"Ru–Ru": 2.53}, "bulk": {"Ru–Ru": 2.64}}}, "structure_at_5.84_guests_per_nm2": {"guest's_place_among_the_atoms_between_counted_from_0": 12, "repeat_in_the_plane_A": [[2.7041, 0.0, 0.0], [0.0, 6.3328, 0.0]], "lower_crystal": {"fills_the_heights_below_A": 3.199, "vectors_A": [[-2.7041, 0.0, 0.0], [0.0, -6.3328, 0.0], [1.352, 1.732, 1.5762]], "atoms_A": [["Ru", 0.0, 4.459, 6.089], ["Ru", 1.352, 3.602, 8.19]]}, "atoms_between_A": [["Ru", 0.0, 4.736, 3.464], ["Ru", 1.352, 2.734, 4.507], ["Ru", 1.352, 0.151, 5.029], ["Ru", 0.0, 4.458, 6.086], ["Ru", 0.0, 1.86, 6.624], ["Ru", 1.352, 6.19, 7.664], ["Ru", 1.352, 3.611, 8.154], ["Ru", 0.0, 1.597, 9.271], ["Ru", 0.0, 5.351, 9.791], ["Ru", 1.352, 3.36, 10.726], ["Ru", 1.352, 0.624, 11.323], ["Ru", 0.0, 5.051, 12.645], ["Al", 0.0, 2.389, 12.645], ["Ru", 1.352, 0.624, 13.967], ["Ru", 1.352, 3.36, 14.564], ["Ru", 0.0, 5.35, 15.499], ["Ru", 0.0, 1.596, 16.018], ["Ru", 1.352, 3.61, 17.136], ["Ru", 1.352, 6.189, 17.626], ["Ru", 0.0, 1.86, 18.666], ["Ru", 0.0, 4.457, 19.204], ["Ru", 1.352, 0.15, 20.261], ["Ru", 1.352, 2.734, 20.783], ["Ru", 0.0, 4.735, 21.825]], "upper_crystal": {"fills_the_heights_above_A": 22.091, "vectors_A": [[2.7041, 0.0, 0.0], [0.0, 6.3328, 0.0], [-1.352, -1.732, 1.5762]], "atoms_A": [["Ru", 1.352, 3.601, 17.1], ["Ru", 0.0, 4.458, 19.201]]}}, "run_times": ["r²SCAN relaxation between two leads, in our DFT code, 2 runs (42 atoms): 48 to 49 s each on 16 vCPUs (AMD EPYC).", "r²SCAN relaxation of a bicrystal and its third vector, in our DFT code (128 atoms): 178 s on 32 vCPUs (AMD EPYC).", "r²SCAN relaxation of a bicrystal and its third vector, in our DFT code (128 atoms): 11 s on one H200.", "r²SCAN relaxation between two leads, in our DFT code, 2 runs (84 to 168 atoms): 92 to 1,599 s each on 32 vCPUs (AMD EPYC, Intel Xeon).", "r²SCAN transmission in our DFT code (248 atoms): 204 s on one H100.", "PBEsol transmission in our DFT code (248 atoms): 179 s on one H100.", "LAK transmission in our DFT code (248 atoms): 209 s on one H100.", "r²SCAN transmission in our DFT code, 2 runs (62 atoms): 333 to 524 s each on 16 vCPUs (AMD EPYC).", "PBEsol transmission in our DFT code, 2 runs (62 atoms): 295 to 437 s each on 16 vCPUs (AMD EPYC).", "LAK transmission in our DFT code, 2 runs (62 atoms): 379 to 470 s each on 16 vCPUs (AMD EPYC).", "r²SCAN relaxation of a bicrystal and its third vector, in our DFT code, 4 runs (32 to 64 atoms): 30 to 155 s each on 16 vCPUs (AMD EPYC, Intel Xeon).", "r²SCAN transmission in our DFT code (124 atoms): 998 s on 32 vCPUs (AMD EPYC).", "PBEsol transmission in our DFT code (124 atoms): 3,571 s on 32 vCPUs (Intel Xeon).", "LAK transmission in our DFT code (124 atoms): 2,301 s on 32 vCPUs (Intel Xeon)."]}